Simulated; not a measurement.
{"subject": "Segregation of C as an interstitial to the coincidence interface of RuAl(110) with Ti-terminated TiN(111)", "series": ["Guests as interstitials at the coincidence interface of RuAl(110) with Ti-terminated TiN(111), in which the guest changes", "C as an interstitial at the interfaces of RuAl (CsCl type), in which the other material or the faces that meet changes"], "method": "Plane-wave PAW r²SCAN, at a cutoff of 510 eV, with no spin–orbit coupling, zero-point energy or entropy. The periodic cell has 303 sites and one guest for every 1.64 nm² of the interface, 8.9 Å from its images. Its size is fixed, and its second interface, whose atoms are held, is 12.9 Å away across the RuAl. The learned potential PET-MAD proposed forms at the interface from 66 starts. r²SCAN relaxed 6 of those forms, mostly the likeliest to be lowest. The perfect crystal, in a cell of 128 sites, was searched likewise. Throughout, the perfect crystal included, the guest is an added atom. It may prefer another sort of site, which isn't compared here. A guest beside a vacancy wasn't tried, and a large one may lie lower there. Nor was it tried on the sites of the TiN or inside that, where it may lie lower. Relaxations ran to 0.015 eV/Å, looser than the program's default, on 3 k-points with a Gaussian smearing of 0.25 eV. Each energy is a single point on 17 k-points, at a smearing of 0.15 eV, with a search for lower electronic states, extrapolated to no smearing. In those the program solves a few k-points and interpolates to the rest, which isn't its default, and the search's trials take a coarser mesh. The other cells' meshes are about as dense. The other methods are such single points on r²SCAN's lowest structures, scaled to their own volume of RuAl: PBEsol (480 eV, lengths × 0.9975) and RPBE (480 eV, lengths × 1.0131). Neighbours are an element's atoms up to 1.25 times as far as its nearest. A segregation energy is a form's energy less that of the guest's lowest form in the perfect crystal, so a negative one means that the interface binds it. Whether the guest would dissolve or precipitate isn't tested.", "known_errors": "In our tests on 6 cases at interfaces, twice the area moved the lowest segregation energy by 0.04 eV on average (8% of the mean size, and at most 0.11 eV), and the change in the work of separation by 0.07 eV on average (8% of the mean size, and at most 0.18 eV). Harder searches on other potentials found a form over 0.05 eV lower, in the bulk or at the interface, in none of 20 random cases, and on the faces in 4 of 20. None of those tests had a compound wire or SiO2. An added guest in a conducting compound has many forms. ", "lab_check": "Too few measurements could be compared to pass or fail our segregation energies at interfaces. Against the only one, a loosely measured enthalpy at Al's interface with Al₂O₃, r²SCAN bound the guest too weakly, by 57% of the measured size.", "clean_interface": {"method": "r²SCAN", "surface_cells_of_wire_and_partner": [13, 21], "angle_between_their_shortest_lattice_vectors_deg": 11.3, "wire_strain_percent": 0, "partner_principal_strains_percent": [1.7, -1.2], "wire_thickness_A": 12.9, "partner_thickness_A": 9.5, "wire_atoms_in_a_full_layer": 26, "wire_atoms_added_at_the_interface": 0, "wires_outer_layers": [{"atoms": 26, "spacing_from_the_partners_first_layer_A": 2.29}], "pairs_across_the_interface": {"Al-N": {"shortest_A": 3.57}, "Al-Ti": {"shortest_A": 2.63, "within_3.37_A": {"pairs_per_nm2": 20.8, "mean_A": 2.97}}, "Ru-N": {"shortest_A": 3.34}, "Ru-Ti": {"shortest_A": 2.37, "within_3.67_A": {"pairs_per_nm2": 28.1, "mean_A": 2.94}}}, "work_of_separation_J_m2": 4.7, "work_of_parting_one_layer_within_the_wire_J_m2": 4.18, "found_by": "learned potentials' searches over translations and the number of the wire's formula units, with the lowest forms relaxed in r²SCAN. The orientation and termination were chosen, and the interface was kept sharp."}, "in_the_perfect_crystal": [{"form": "interstitial", "r²SCAN": {"nearest_site_of_the_clean_cell_A": 1.49, "guest_to_neighbours_A": {"Al": [1.93, 1.93], "Ru": [2.02, 2.02, 2.02, 2.02]}, "guest_Voronoi_volume_A3": 7.9, "largest_move_of_the_host_A": 0.44, "guest_Bader_charge_e": -1.61}}, {"form": "interstitial", "r²SCAN": {"nearest_site_of_the_clean_cell_A": 1.49, "guest_to_neighbours_A": {"Ru": [1.78, 1.78], "Al": [2.2, 2.2, 2.2, 2.2]}, "guest_Voronoi_volume_A3": 8.6, "largest_move_of_the_host_A": 0.29, "guest_Bader_charge_e": -1.57, "above_the_lowest_eV": 1.33}}], "at_the_interface": [{"form": "interstitial, on the plane", "such_places_per_nm2": 0.61, "r²SCAN": {"nearest_site_of_the_clean_cell_A": 1.75, "guest_to_neighbours_A": {"Ru": [1.96, 2.05], "Al": [1.98], "Ti": [2.05, 2.07, 2.16]}, "guest_Voronoi_volume_A3": 8.6, "largest_move_of_the_host_A": 0.24, "guest_Bader_charge_e": -1.8, "segregation_energy_eV": -1.73}}, {"form": "interstitial, on the plane", "such_places_per_nm2": 0.61, "r²SCAN": {"nearest_site_of_the_clean_cell_A": 1.79, "guest_to_neighbours_A": {"Al": [2.01, 2.1], "Ti": [2.07, 2.11, 2.27], "Ru": [2.12, 2.37]}, "guest_Voronoi_volume_A3": 9.1, "largest_move_of_the_host_A": 0.23, "guest_Bader_charge_e": -2.07, "segregation_energy_eV": -1.25}}, {"form": "interstitial, on the plane", "such_places_per_nm2": 0.61, "r²SCAN": {"nearest_site_of_the_clean_cell_A": 1.7, "guest_to_neighbours_A": {"Al": [1.95], "Ru": [1.99, 2.08], "Ti": [2.03, 2.05, 2.18]}, "guest_Voronoi_volume_A3": 8.6, "largest_move_of_the_host_A": 0.26, "guest_Bader_charge_e": -1.81, "segregation_energy_eV": -1.1}}, {"form": "interstitial, on the plane", "such_places_per_nm2": 0.61, "r²SCAN": {"nearest_site_of_the_clean_cell_A": 1.73, "guest_to_neighbours_A": {"Ru": [1.97, 2.02], "Al": [1.97], "Ti": [2.08, 2.08, 2.19], "N": [2.53]}, "guest_Voronoi_volume_A3": 8.5, "largest_move_of_the_host_A": 0.24, "guest_Bader_charge_e": -1.78, "segregation_energy_eV": -1.06}}, {"form": "interstitial, 0.2 Å from the plane", "such_places_per_nm2": 0.61, "r²SCAN": {"nearest_site_of_the_clean_cell_A": 1.83, "guest_to_neighbours_A": {"Al": [2.01, 2.11], "Ti": [2.06, 2.14, 2.25], "Ru": [2.21, 2.26]}, "guest_Voronoi_volume_A3": 9.1, "largest_move_of_the_host_A": 0.26, "guest_Bader_charge_e": -2.06, "segregation_energy_eV": -1.02}}, {"form": "interstitial, on the plane", "such_places_per_nm2": 0.61, "r²SCAN": {"nearest_site_of_the_clean_cell_A": 1.58, "guest_to_neighbours_A": {"Ru": [1.93, 2.06], "Ti": [2.0, 2.14, 2.14], "Al": [2.01]}, "guest_Voronoi_volume_A3": 8.7, "largest_move_of_the_host_A": 0.35, "guest_Bader_charge_e": -1.76, "segregation_energy_eV": -0.98}}], "lowest_form": {"segregation_energy_eV": {"r²SCAN": -1.73, "PBEsol": -1.72, "RPBE": -1.63}, "agreement": "The methods agree on the sign. In r²SCAN, PBEsol and RPBE the interface binds the guest. They span 0.10 eV, or 6% of the largest."}, "cohesion": {"method": "The cell is parted between its two materials by 13 Å of vacuum, with a dipole correction, and relaxed. The change in the work of separation is the guest's energy on the faces less that in its lowest form at the interface (Rice and Wang's measure), so a positive one strengthens it and a negative one embrittles it. This is ideal brittle parting, with no plasticity, and it matters only as far as the guest gathers there. r²SCAN relaxed 4 of the potential's forms on the faces. The two materials stay joined at the cell's second interface.", "lab_check": "This sort missed its lab check, of the sign of a guest's effect on adhesion. With the guest in the lowest form that counted on either face, r²SCAN (in some cases r²SCAN+rVV10) had the right sign in 12 of 13 cases where it lowers a measured adhesion, and in 6 of 11 where it raises one (3 of 11 before we found values on oxides' faces unsound, and stopped counting them). With the guest kept on the wire's face those were 9 of 13 and 9 of 11. Most of the measurements are loose, and a bare face can be far more reactive than a real one.", "doubts": ["Some of these results are doubtful; see the notes after them."], "with_the_guest_on_the_face_of_the_wire": {"form": "added, 1.1 Å beyond the outermost plane of the face of RuAl", "r²SCAN": {"guest_to_neighbours_A": {"Ru": [1.84, 1.84], "Al": [2.42, 2.44]}, "largest_move_of_the_host_A": 0.07, "guest_Bader_charge_e": -0.87, "change_in_work_function_eV": 0.1, "segregation_energy_eV": -1.05}, "change_in_work_of_separation_eV_per_guest": {"r²SCAN": 0.68, "PBEsol": 0.71, "RPBE": 0.57}, "at_this_coverage": {"r²SCAN": {"J_m2": 0.07, "percent_of_the_clean_work": 1.4}}, "agreement": "The methods agree on the sign. In r²SCAN, PBEsol and RPBE it raises the work of this parting, which isn't the easiest. They span 0.14 eV, or 20% of the largest."}, "with_the_guest_on_the_face_of_the_other_material": {"form": "added, 1.2 Å beyond the outermost plane of the face of TiN", "r²SCAN": {"guest_to_neighbours_A": {"Ti": [1.98, 1.98, 1.98]}, "largest_move_of_the_host_A": 0.13, "guest_Bader_charge_e": -1.56, "change_in_work_function_eV": 0.1, "segregation_energy_eV": -1.14}, "change_in_work_of_separation_eV_per_guest": {"r²SCAN": 0.59, "PBEsol": 0.76, "RPBE": 0.48}, "at_this_coverage": {"r²SCAN": {"J_m2": 0.06, "percent_of_the_clean_work": 1.2}}, "agreement": "The methods agree on the sign. In r²SCAN, PBEsol and RPBE it raises the work of separation of the interface. They span 0.28 eV, or 37% of the largest."}, "notes_on_the_results": {"doubts": ["In r²SCAN, PBEsol and RPBE, on the faces, the cell without the guest is magnetic, and the guest can change its moments.", "The clean RuAl parts more easily within itself, so this isn't where the joint would break, and its own atoms may also gain by staying on the other face."]}}, "structure": {"about": "The lowest form at the interface, relaxed in r²SCAN, in Å, from the guest outwards. The interface is normal to z.", "cell": [[-2.983, 8.436, 0.0], [-17.896, -4.218, 0.0], [0.049, 0.296, 22.402]], "atoms": "C 0.00 0.00 0.00; Ru 1.36 -0.88 -1.12; Al -0.03 1.46 -1.33; Ti -1.19 1.13 1.22; Ru -1.58 -0.85 -1.00; Ti -0.20 -1.61 1.29; Ti 1.73 0.56 1.16; N -1.52 -0.50 2.41; N 0.45 1.71 2.33; N 1.48 -1.10 2.36; Al -0.11 -2.99 -1.20; Al -0.15 -0.77 -3.28; Al 2.87 1.35 -1.30; Al -3.03 1.28 -1.20; Ti -3.19 -1.01 1.17; Ti 0.17 0.03 3.59; Ti 0.72 3.40 1.14; Ti 2.77 -2.21 1.18; Ru 1.36 1.35 -3.33; Ru -1.51 3.41 -1.02; Ru -1.64 1.33 -3.27; Ru 1.54 3.47 -1.10; N -0.55 -3.33 2.38; N -2.56 2.30 2.36; N 3.47 1.07 2.28; Ru 4.15 -0.83 -1.05; Al 2.90 -3.01 -1.37; Al -3.17 -2.86 -1.19; Al 2.82 -0.76 -3.35; Al -3.15 -0.76 -3.19; Ru 1.33 -2.89 -3.30; Ti -1.85 -2.19 3.58; Ti -2.15 -3.87 1.20; Ru -1.65 -2.86 -3.21; Ti -0.86 2.84 3.53; Ti -2.83 0.63 3.59; Ti 2.14 2.23 3.49; Ti 1.14 -2.79 3.55; Ti -2.24 3.95 1.19; Ti -4.23 1.75 1.22; Ti 3.16 -0.59 3.51; Ru -4.62 -0.76 -0.95; Al -0.13 3.45 -3.31; Ti 3.75 2.77 1.13; Ti 4.85 -0.05 1.13; N -3.49 -2.71 2.37; N -1.17 1.15 4.80; N -0.17 -1.67 4.80; N -4.50 0.09 2.40; N 1.83 0.55 4.77; N 2.45 3.91 2.28; N 2.43 -3.90 2.33; N 4.47 -1.72 2.29; Al -0.17 1.36 -5.42; Ru 4.29 1.39 -3.32; Al 2.85 3.48 -3.34; Ru 1.31 -0.75 -5.40; Ru -1.66 -0.75 -5.33; Al -3.13 3.45 -3.20; Ru -4.56 3.39 -0.90; Ru 4.36 3.63 -1.04; Ru -4.63 1.36 -3.20; N -3.16 -1.05 4.82; N 0.83 3.35 4.75; Al 5.67 1.45 -1.25; N 2.82 -2.27 4.76; Al -0.18 -2.86 -5.38; Ti -5.08 -3.28 1.23; Ru 4.30 -2.87 -3.41; Ti -4.82 -1.59 3.56; Ti -1.47 -0.54 6.05; Ti -3.83 3.44 3.57; Ti -6.14 -0.47 1.16; Ti 0.50 1.68 6.03; Al 2.81 1.37 -5.46; Ti 1.50 -1.16 6.04; Ru -4.67 -2.83 -3.20; Al -6.08 1.36 -1.16; Al -3.16 1.37 -5.35; Ti 4.12 -3.40 3.51; Ti 5.13 1.62 3.50; Ti 5.79 -2.85 1.15; N -2.17 -3.87 4.83; Ru 1.32 3.47 -5.42; N -2.16 3.96 4.80; Al 5.78 -2.80 -1.48; Ru -1.67 3.46 -5.36; N -4.15 1.75 4.83; N -5.50 2.90 2.38; Al -3.15 -4.95 -3.15; Al 5.73 -0.71 -3.33; N 3.81 2.75 4.74; N 4.80 -0.06 4.74; Al 2.79 -2.86 -5.47; N 5.47 3.27 2.30; Al -3.16 -2.85 -5.31; Ru -4.68 -4.86 -0.89; Ti -3.81 -4.41 3.59; N 6.51 0.46 2.32; Ti -2.47 2.27 6.06; Ti -0.51 -3.36 6.05; Al -6.27 -2.77 -1.18; Ti -5.82 1.21 3.60; Al -6.16 -0.71 -3.15; Ru 4.29 -0.74 -5.43; Ti 4.13 4.43 3.50; Ti 3.47 1.08 5.99; Ru -4.66 -0.73 -5.27; Ru 7.04 -0.66 -1.08; Ti 6.15 -1.21 3.48; N -6.44 -2.13 2.37; N 0.20 -0.03 7.24; Ti 6.83 2.15 1.15; Ru -1.68 -4.96 -5.29; Al -0.19 -0.72 -7.47; Ti -0.49 4.48 6.01; Al 5.78 3.52 -3.26; Ti -3.51 -2.73 6.07; Ti -4.47 0.08 6.08; Ti 2.50 3.90 5.98; Ti -7.14 2.33 1.22; Ti 4.48 -1.73 6.02; Ti 5.83 4.90 1.19; N -5.43 -4.94 2.40; Ru 4.31 3.49 -5.41; Ru -7.68 -0.64 -0.93; N -1.82 -2.22 7.22; N -5.15 -3.26 4.83; Ru 1.30 1.38 -7.55; N -2.77 0.58 7.26; N -0.77 2.81 7.23; Ru -1.69 1.39 -7.49; N 1.18 -2.83 7.19; N -6.14 -0.45 4.84; N 2.17 2.21 7.20; N -7.47 0.67 2.39; N 3.14 -0.62 7.22; Ti 7.89 -0.64 1.13; N 5.79 -2.87 4.74; Al 5.78 1.38 -5.43; Al -3.16 -0.73 -7.37; Al 2.79 -0.74 -7.52; Ru 7.24 1.42 -3.26; Ru 7.24 3.63 -0.93; Ru 1.28 -2.84 -7.53; N 7.48 -2.34 2.27; Ru -1.68 -2.84 -7.46; Al 5.69 5.77 -1.34; Al -6.15 1.38 -5.31; Al -0.20 3.48 -7.50; Ru -7.65 1.41 -3.18; Al 5.79 -2.85 -5.50; Al -6.18 -4.90 -3.16; Ru 7.28 -2.80 -3.39; Ti -1.09 1.15 8.40; Ti -6.78 -3.80 3.60; Ti -8.04 -2.68 1.25; N 6.79 2.16 4.77; Ti -0.14 -1.76 8.40; Ti 1.81 0.55 8.39; Ru -4.66 -4.94 -5.28; Al -6.16 -2.83 -5.31; Ti -7.78 -1.00 3.56; Ti -5.45 2.89 6.10; Al 2.80 3.47 -7.53; Ti 5.47 3.30 6.00; Ru -7.69 -2.79 -3.21; Ti 6.43 0.48 5.98; Ru 4.30 1.36 -7.56; Al -3.19 3.49 -7.43; Al 8.61 1.47 -1.18; Ti 7.14 3.81 3.53; N -4.82 -1.60 7.28; Ru -4.67 1.38 -7.42; N -3.78 3.42 7.29; Ti 8.13 1.01 3.55; N -7.13 2.36 4.84; N 5.09 1.62 7.17; N 4.16 -3.42 7.18; N 5.79 4.97 4.76; Ti -7.04 -5.47 1.21; Ti -3.12 -1.13 8.38; Ti 0.92 3.36 8.36; Ru 7.27 -0.72 -5.40; N 7.78 -0.67 4.76; Ti -6.50 -2.10 6.09; Ru 4.29 -2.86 -7.57; Ti -9.11 0.08 1.18; N 8.47 2.67 2.34; Ti 2.84 -2.33 8.43; Ru -4.65 -2.85 -7.42; Ru -7.83 -4.84 -0.98; Ru -7.66 -0.72 -5.27; Al 8.71 -0.67 -3.26; N -3.83 -4.39 7.29; Al -9.16 1.52 -1.18; N -5.77 1.21 7.30; N 4.14 4.45 7.18; Al -3.17 -4.95 -7.39; Ti -2.06 3.95 8.35; Ti -2.14 -3.87 8.41; N 6.10 -1.20 7.21; Al 5.80 -0.76 -7.52; Ti -4.03 1.75 8.46; Ti -5.47 -4.94 6.07; N 7.47 5.49 2.33; Ti 4.74 -0.04 8.35; Ti 3.82 2.78 8.35; Al -6.15 -0.74 -7.34; Ti -7.47 0.69 6.07; Ti -8.80 1.81 3.57; Ru 7.27 3.50 -5.33; Ru -1.71 -0.69 -9.54; Al -9.16 -0.68 -3.17; Ru 1.28 -0.71 -9.61; Al 5.80 5.60 -5.44; Al -0.24 1.42 -9.64; Ru 7.26 5.66 -3.26; N 9.50 -0.13 2.38; N -8.13 -2.66 4.81; Ti 7.44 -2.32 6.01; Ti 9.13 -1.80 3.52; Al -0.23 -2.80 -9.63; Al 5.79 3.46 -7.49; Al 2.79 1.37 -9.69; Al -3.23 1.42 -9.55; N -7.13 -5.48 4.81; N -9.12 0.15 4.81; Ru 1.27 3.49 -9.64; Al 8.75 1.38 -5.36; Ru -1.73 3.53 -9.58; Ti -6.15 -0.47 8.42; Al 2.77 -2.82 -9.67; Ti -5.21 -3.26 8.44; Al -3.16 -2.83 -9.55; Ru -7.64 -4.93 -5.32; Ru 7.28 1.34 -7.51; Ru -4.66 -0.72 -9.43; Ru 4.31 -0.76 -9.63; Ti 5.81 -2.86 8.42; N -6.86 -3.78 7.25; Al -9.14 1.39 -5.34; Ru 1.24 1.73 10.48; Ti 8.43 2.70 6.05; Ru -7.65 1.36 -7.43; N -7.83 -0.98 7.30; Al -0.22 -0.32 10.80; Al -6.14 -4.97 -7.41; N 8.05 1.03 7.20; N 7.10 3.84 7.25; Ru -1.71 -4.93 -9.54; Ru 1.28 -2.44 10.53; Ru -1.83 1.78 10.58; Ru 7.29 -2.87 -7.56; Ti 6.70 2.14 8.37; Ru -1.65 -2.46 10.55; Ru -7.63 -2.87 -7.44; Ti 7.43 5.52 6.05; Ru 4.30 3.43 -9.65; Al 2.85 -0.45 10.77; Ti 9.42 -0.12 6.02; Ti -7.09 2.34 8.45; Al 5.82 1.31 -9.67; Ti 7.70 -0.64 8.33; Ti 5.79 5.04 8.39; Al -3.19 -0.32 10.93; Al -6.20 1.37 -9.50; Al -0.29 3.88 10.75; Ru 4.36 1.56 10.47; Al 8.78 -0.76 -7.47; N -8.80 1.85 7.27; Al 5.79 -2.88 -9.68; Al -6.10 -2.88 -9.51; Ru 4.32 -2.55 10.52; Al 2.78 3.77 10.73; Ru -4.66 -4.97 -9.52; N 9.08 -1.77 7.23; Al -9.15 -0.76 -7.39; Ru -4.50 -2.47 10.61; Ru 7.28 5.57 -7.50; Ru -4.82 1.69 10.68; Al -3.27 3.86 10.81; Ti -8.24 -2.68 8.44; Ru 7.32 -0.80 -9.62; Ru -7.64 -0.79 -9.44; Al -3.19 -4.65 10.86; Al 5.95 -0.53 10.75; Ti -7.17 -5.47 8.42; Ti -9.16 0.22 8.39; Ru 7.29 3.41 -9.57; Al 5.81 5.52 -9.66; Al -6.09 -0.48 11.05; Al 5.86 3.61 10.76; Ru 7.51 1.55 10.56; Al 8.82 1.30 -9.57; Ru 7.36 -2.66 10.50; Ru -7.67 1.50 10.62; Ru -7.36 -2.64 10.65; Ru -7.61 -5.01 -9.57; Al -6.00 -4.75 10.82; Al -9.13 1.32 -9.57; Al 8.97 -0.55 10.75; Ru 7.35 5.72 10.50; Al -8.99 -0.63 10.92"}, "run_times": ["relaxations with the learned potential PET-MAD, which propose the guest's sites, 3 runs (128 to 303 atoms): 138 to 807 s each on 16 vCPUs (AMD EPYC).", "r²SCAN relaxation, 3 runs (128 to 129 atoms): 128 to 327 s each on 8 vCPUs (AMD EPYC, Intel Xeon).", "r²SCAN single point, with a search for lower electronic states, in the DFT code, 12 runs (128 to 304 atoms): 37 to 283 s each on one H200.", "PBEsol stresses of the perfect crystal, for its lattice, in the DFT code (2 atoms): 5 s on 16 vCPUs (AMD EPYC).", "PBEsol single point, with a search for lower electronic states, in the DFT code (129 atoms): 129 s on 16 vCPUs (AMD EPYC).", "PBEsol single point, with a search for lower electronic states, in the DFT code, 6 runs (128 to 304 atoms): 22 to 80 s each on one H200.", "RPBE stresses of the perfect crystal, for its lattice, in the DFT code (2 atoms): 5 s on 16 vCPUs (AMD EPYC).", "RPBE single point, with a search for lower electronic states, in the DFT code (129 atoms): 198 s on 16 vCPUs (AMD EPYC).", "RPBE single point, with a search for lower electronic states, in the DFT code, 3 runs (128 to 303 atoms): 24 to 60 s each on one H100.", "r²SCAN relaxation, 7 runs (303 to 304 atoms): 16 to 106 s each on one H200.", "r²SCAN relaxation, 7 runs (303 to 304 atoms): 388 to 975 s each on 16 vCPUs (AMD EPYC, Intel Xeon).", "RPBE single point, with a search for lower electronic states, in the DFT code, 3 runs (304 atoms): 50 to 75 s each on one H200.", "r²SCAN single point, with a search for lower electronic states, in the DFT code (303 atoms): 256 s on one H100."]}